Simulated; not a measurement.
{"formula": "Mg5CrS6", "space_group": "C2/m", "property": "effective masses", "method": {"name": "r²SCAN without spin–orbit coupling or phonons, as the bare bands' conductivity masses, averaged over each edge's carriers at 300 K", "program": "The DFT code and BoltzTraP2 26.3.1", "known_error": "We have no test on magnets or on bands as narrow as its electrons', whose masses depend strongly on the functional, and whose real carriers often hop as small polarons."}, "notes": ["A carrier's mass is the harmonic mean over directions.", "The distance to the next band is the least at one k-point, among the states within 0.1 eV of the edge.", "The moments are held in their order, which a real crystal may have lost at 300 K. Another order, even of nearly the same energy, can halve or double a heavy mass.", "The remaining notes are on the crystal's structure and ground state.", "r²SCAN can choose the wrong magnetic order, or give one to a crystal that really has none.", "r²SCAN puts the magnetic metals Cr, Fe and Co too low in energy beside many of their compounds, so this crystal's energy above the hull may be too high."], "caution": "Some of these results are doubtful; see the notes after them.", "structure": {"cell": {"a": 6.326, "b": 11.064, "c": 6.323, "beta": 108.52}, "sites": [["Mg", "2a", 0, 0, 0], ["Mg", "4g", 0, 0.333, 0], ["Mg", "4h", 0, 0.1685, 0.5], ["Cr", "2d", 0, 0.5, 0.5], ["S", "4i", 0.2589, 0, 0.7412], ["S", "8j", 0.2544, 0.3337, 0.7524]], "relaxed_in": "r²SCAN", "starting_structure": "a calculated one from the Alexandria database"}, "values": {"electron_mass_mₑ": 5.6, "electron_masses_by_direction_mₑ": {"along b": 4.4, "at 18° from the normal to the bc plane": 5.0, "at 18° from c": 9.7}, "electron_density_of_states_mass_mₑ": 5.8, "effective_density_of_conduction_states_at_300_K_per_cm3": 3.5e+20, "distance_to_the_next_conduction_band_of_its_spin_eV": 1.0, "hole_mass_mₑ": 2.5, "hole_masses_by_direction_mₑ": {"along b": 1.3, "at 16° from the normal to the ab plane": 2.4, "at 16° from a": 37}, "hole_density_of_states_mass_mₑ": 3.8, "effective_density_of_valence_states_at_300_K_per_cm3": 1.9e+20, "distance_to_the_next_valence_band_of_its_spin_eV": 1.15}, "ground_state": {"method": "r²SCAN", "program": "dft", "energy_above_hull_meV_per_atom": 34, "magnetic_order": "antiferromagnetic"}, "notes_on_the_results": {"notes": ["The gap of these bands, 0.47 eV, is well under HSE06's, 2.08, but HSE06 can overstate the gaps of such compounds, so either may be the nearer.", "The real crystal may be a metal, without these band edges.", "The magnetic cell is twice as large as the crystal's primitive cell. That folds the bands, so the next band can be the same one, brought from another wavevector.", "The remaining notes are on the crystal's structure and ground state.", "Without a U, the gap in r²SCAN of a compound with moments on an open d shell can be several times too narrow."]}, "run_times": {"this_property": ["r²SCAN single point with band energies, 6 runs (24 atoms, 256 k-points, spin-polarised): from 27 s (bands at 2 k-points) to 92 s (bands at 320 k-points) on 16 vCPUs (AMD EPYC), summing to 6.4 min.", "BoltzTraP2, band interpolation and Boltzmann transport (24 atoms, 4 bands, 470 irreducible k-points): 5 s on 4 vCPUs (AMD EPYC).", "Together these used 1.7 vCPU-hours."]}}